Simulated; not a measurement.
{"formula": "AgAu4Zn2Al", "space_group": "R-3m", "property": "relaxed structure and formation energy", "method": {"name": "r²SCAN", "program": "dft", "known_error": "On alloys and other crystals with few anions or none in our tests, it missed measured formation enthalpies by 0.05 eV per atom and volumes by 1.5% on average. Its competing phases and elements may have used any of our builds. Put on one zero, their energies agreed within 0.13 meV per atom in nine of ten, but about one magnetic run in fifty ended in another state."}, "notes": ["A learned potential took the relaxation's first steps, and DFT finished it. No distortion of lower symmetry was looked for, except any that an order of spins or orbitals brings, so the crystal may be unstable against one.", "The values with spin–orbit coupling rest on a further run, with no atom moved. All the others leave it out.", "The hull is built from a list of measured and predicted phases of these elements, in the same method. Most of those were relaxed by a learned potential and then loosely by DFT, which in a few left the potential's cell as it was.", "In our tests the cohesive energies of 22 transition metals missed by 0.4 eV per atom on average, and a compound carries its elements' errors in proportion.", "The states at the Fermi level are averaged over about 0.1 eV.", "A label such as Au1 counts that element's sites, in the structure's order.", "The formation energy is relative to fcc Ag, fcc Au, hcp Zn and fcc Al.", "Our list of phases has no other structure of this formula, so none was compared."], "structure": {"cell": {"a": 4.497, "c": 22.266}, "sites": [["Ag", "3a", 0, 0, 0], ["Au", "6c", 0, 0, 0.1322], ["Au", "6c", 0, 0, 0.3839], ["Zn", "6c", 0, 0, 0.2577], ["Al", "3b", 0, 0, 0.5]], "relaxed_in": "r²SCAN", "before_relaxation": {"source": "a calculated one from the Alexandria database", "space_group": "R-3m", "cell": {"a": 4.541, "c": 22.622}, "sites": [["Ag", "3a", 0, 0, 0], ["Au", "6c", 0, 0, 0.1324], ["Au", "6c", 0, 0, 0.3848], ["Zn", "6c", 0, 0, 0.2588], ["Al", "3b", 0, 0, 0.5]]}}, "values": {"formation_energy_eV_per_atom": -0.224, "energy_above_hull_meV_per_atom": 22, "cohesive_energy_eV_per_atom": 3.11, "band_gap_eV": 0.0, "states_at_fermi_level_per_eV_per_atom": 0.24, "unenhanced_sommerfeld_coefficient_mJ_per_K2_per_mol_of_atoms": 0.57, "density_g_per_cm3": 13.46, "volume_Å3_per_atom": 16.25, "magnetic_order": "none", "formation_energy_with_spin_orbit_eV_per_atom": -0.232, "band_gap_with_spin_orbit_eV": 0.0, "states_at_fermi_level_with_spin_orbit_per_eV_per_atom": 0.25, "dimensions_of_bonding": 3, "is_polar": false, "nearest_neighbours_Å": {"Au–Al": 2.58, "Au–Zn": 2.66, "Ag–Au": 2.83}, "neighbours": {"Ag": "8 Au (6 at 2.83 and 2 at 2.94 Å) and 6 Zn at 3.09 Å", "Au1": "3 Al at 2.71 Å, 4 Zn (1 at 2.79 and 3 at 2.89 Å), 1 Ag at 2.94 Å and 6 Au (3 at 3.02 and 3 at 3.17 Å)", "Au2": "1 Al at 2.58 Å, 4 Zn (3 at 2.66 and 1 at 2.81 Å), 3 Ag at 2.83 Å and 3 Au at 3.17 Å", "Zn": "8 Au at 2.66 to 2.89 Å and 3 Ag at 3.09 Å", "Al": "8 Au (2 at 2.58 and 6 at 2.71 Å) [cube]"}, "shortest_distances_of_other_pairs_Å": {"Zn–Al": 3.29}, "lowest_mixture_of_other_formulas": [{"formula": "Au7Al4", "space_group": "P2_1/m", "share_of_atoms": 0.344, "formation_energy_eV_per_atom": -0.349, "structure_is_from": "our own calculations"}, {"formula": "AgAuZn", "space_group": "P6_3/mmc", "share_of_atoms": 0.281, "formation_energy_eV_per_atom": -0.169, "structure_is_by_analogy": true}, {"formula": "AuZn", "space_group": "P2_13", "share_of_atoms": 0.25, "formation_energy_eV_per_atom": -0.232, "structure_is_by_analogy": true}, {"formula": "AgAu2Zn", "space_group": "P4/mmm", "share_of_atoms": 0.125, "formation_energy_eV_per_atom": -0.162, "structure_is_by_analogy": true}], "energy_above_that_mixture_meV_per_atom": 22}, "notes_on_the_results": {"notes": ["The AuZn in the mixture lies 10 meV per atom below a measured form, which is in space group Pm-3m (COD 1510322).", "No lower state came from starting with parallel spins."]}, "run_times": {"relaxation_and_ground_state": ["The learned potential PET-MAD, first guess at the structure, which DFT may not use (8 atoms): 11 s on 4 vCPUs (Intel Xeon).", "r²SCAN single point, 5 runs (8 atoms): from 7 s (256 k-points, light settings) to 17 s (864 k-points) on 4 vCPUs (AMD EPYC), summing to 54 s.", "r²SCAN relaxation (8 atoms, 256 k-points, 5 steps): 17 s on 4 vCPUs (AMD EPYC).", "r²SCAN single point with band energies (8 atoms, 392 k-points, bands at 180 k-points): 9 s on 16 vCPUs (AMD EPYC).", "r²SCAN single point with density of states (8 atoms, 196 k-points, 1,568-point k-mesh for the density of states): 18 s on 4 vCPUs (AMD EPYC).", "r²SCAN+SOC single point with density of states (8 atoms, 196 k-points, 1,568-point k-mesh for the density of states): 24 s on 16 vCPUs (AMD EPYC).", "Together these used 15 vCPU-minutes."]}}